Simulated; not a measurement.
{"formula": "Mg3Nb2O8", "space_group": "Cmce", "property": "point defect", "of": {"defect": "Ti on Nb's site"}, "method": {"name": "r²SCAN supercell at one k-point, searched from several starting structures in PBEsol, relaxed in VASP, given its energies by single points in our DFT code, corrected for its size, and set against HSE06's band edges", "program": "VASP 6.6.1 for the supercells' structures, with our DFT code for their energies, our DFT code for the band edges and the permittivity, and pydefect 0.10.1 for the correction", "known_error": "Twenty-four acceptors' levels were 0.26 eV from measured ones on average, and mostly too deep, and localised holes were up to 0.8 eV too deep; formation energies were 0.5 eV off for Schottky and Frenkel pairs, nearly all in halides, and a like calculation of neutral oxygen vacancies was 0.8 eV off. All those tests but the oxygen vacancies' had VASP's energies for the supercells, and not our DFT code's. The cells weren't relaxed again in our DFT code, which would usually change the energies only slightly. A capture's relaxation and emission peak are more sensitive to that."}, "notes": ["Charges from +3 to −1 were calculated, in a supercell of 78 atoms whose images lie 10.5 Å apart. There, at one mean-value k-point, away from Γ, VASP relaxed 18 defect structures with PBEsol, and then, with r²SCAN, the best at each charge that the defect held. A relaxation stops, often at its first step in the second functional, once it is predicted to gain under 4 meV more in the first or 8 meV in the second, and that gain is counted. One that runs out of steps may have up to 50 meV left. The size correction (after Kumagai and Oba) uses a static permittivity of 8.1 to 9.1 by axis.", "Where Ti has a partly filled d or f shell, its levels are less sure, since r²SCAN misplaces such a shell.", "Only the nearest neighbours are listed, so longer bonds may be left out. In such a compound of Nb, HSE06's gap may be too wide as well as too narrow, and the levels' depths err with it. The edges' error also passes into the formation energies of charged states, and of those with a shallow or localised carrier.", "The remaining notes are on the crystal's structure and ground state.", "In a wide-gap oxide of Ti, V, Nb, Ta, Mo or W, the gap in r²SCAN is typically 0 to 15% below the measured edge of absorption, by our tests."], "caution": "Some of these results are doubtful; see the notes after them.", "structure": {"cell": {"a": 6.124, "b": 11.861, "c": 8.574}, "sites": [["Mg", "4a", 0, 0, 0], ["Mg", "8e", 0.25, 0.1305, 0.25], ["Nb", "8f", 0, 0.1246, 0.6176], ["O", "8f", 0, 0.0012, 0.2423], ["O", "8f", 0, 0.2434, 0.2322], ["O", "16g", 0.2418, 0.1162, 0.4917]], "relaxed_in": "r²SCAN", "starting_structure": "a guess, made by putting other elements into another crystal's structure, and relaxing or resizing it with learned potentials"}, "values": {"host_band_gap_eV": 6.11, "stable_charges": null, "transition_levels": [{"charges": "+2/+1", "above_valence_band_eV": null, "below_conduction_band_eV": null}, {"charges": "+1/0", "above_valence_band_eV": null, "below_conduction_band_eV": null}, {"charges": "0/-1", "above_valence_band_eV": 1.74, "below_conduction_band_eV": 4.37, "kind": "hole localised at the defect"}], "formation_energy_with_fermi_level_at_valence_band_top_eV": {"+2": 0.71, "+1": null, "0": 1.6, "-1": 3.34}, "formation_energy_with_fermi_level_in_mid_gap_eV": 0.28, "growth_for_these_energies": {"favours_the_defect": "most", "chemical_potentials_from_elements_at_0_K_eV": {"Ti": -7.98, "Nb": -7.7}, "in_equilibrium_with": ["the phases into which the crystal would decompose, in its place", "O₂ gas at 1000 K and 1 bar", "solid Mg₄Nb₂O₉ from the Materials Project", "solid MgNb₂O₆ from the Materials Project", "solid MgTiO₃ from the Materials Project"]}, "unpaired_electrons": {"+2": 1, "+1": 0, "0": 1, "-1": 0}, "capture_of_a_carrier": {"charge_before": 0, "captures": "electron", "zero_phonon_line_eV": 4.37, "relaxation_energy_eV": 1.08, "mean_phonon_energy_meV": 69, "huang_rhys_factor": 15.6, "classical_barrier_to_nonradiative_capture_eV": 2.52, "emission_peak_if_radiative_eV": 3.29, "emission_width_at_300_K_eV": 0.69}}, "ground_state": {"method": "r²SCAN", "program": "our DFT code", "energy_above_hull_meV_per_atom": 46, "magnetic_order": "none"}, "notes_on_the_results": {"notes": ["Aligned by the mean electrostatic potential, HSE06's valence-band top lies 0.75 eV below r²SCAN's, and its conduction-band bottom 0.39 eV above r²SCAN's, whose gap is 4.97 eV with the supercell's settings. Unless it is said below, a deep level stays put while those edges move, so its depth changes by that edge's shift.", "The formation energies and levels are from single points in our DFT code with r²SCAN, at the same k-point, on the structures that VASP relaxed: the perfect cell's and the defect's at charges of +3, +2, +1, 0 and −1, and also as the trapped hole distorts it. The elements' energies are our DFT code's too, as the chemical potentials are. The structures, the spins, the orbitals that decide which states count and the relaxation that follows a capture are VASP's. So are r²SCAN's own gap and band edges above, and the energy by which the perfect crystal traps a carrier, which therefore compares only roughly with the energies here.", "The charges' crossing (+2/−1) lies 0.88 eV above the valence-band top. At the level (0/−1) the hole is localised on a single O (one with 2 Mg and 1 Ti neighbours). Its energy is taken from the orbital that it empties, in the distorted cell with that orbital filled, since r²SCAN would spread it out, and moves with the valence-band top from r²SCAN to HSE06.", "At a charge of −1, it has 4 O at 1.81 to 1.91 Å, where Nb had 4 O at 1.83 to 1.92 Å. At a charge of +2, with one unpaired electron and 87% of the atoms' spin on two O, it has 5 O at 1.74 to 2.11 Å, where Nb had 4 O at 1.83 to 1.92 Å, and lies 0.9 Å off the site, and one O atom has moved 1.2 Å towards the defect's site, and two O have formed a bond of 1.35 Å. At a charge of 0 the defect has the localised hole. 72% of its orbital is on one O, with 12% on another O nearby. The first O's bond to Ti, of 1.81 Å, lengthens by 0.14 Å, and its 2 bonds to Mg, of 2.03 Å, lengthen by between 0.05 and 0.08 Å. Farther out, one O at 2.76 Å moves most, by 0.21 Å inwards.", "At a charge of +1 it or the atoms near it can rearrange, but the best such structure that was found misses being stable by 0.34 eV where it comes nearest: it has 4 O at 1.75 to 1.97 Å, where Nb had 4 O at 1.83 to 1.92 Å, and lies 0.9 Å off the site, and one O atom has moved 1.5 Å off its site, and two O have formed a bond of 1.51 Å.", "These energies put the crystal 46 meV per atom above its competing phases of other formulas, so it is taken as level with them, which narrows the chemical potentials' range or fixes them.", "At a charge of 0 the defect can capture an electron from the conduction-band bottom, which frees 4.37 eV. The atoms then move, by 1.6 amu^½ Å in mass-weighted distance, and give 1.08 eV to phonons, so the emission peaks at 3.29 eV. Of that relaxation, 0.35 eV is the correction for the cell's size, mostly for the ions' polarisation beyond it. The motion and its forces are only those within the cell. By the forces that set off that motion, the phonons' mean energy is 69 meV, and so the Huang–Rhys factor is 16. That makes the band 0.64 eV wide at half its height in the cold, and 0.69 eV at 300 K. The two states' parabolas cross 2.5 eV up, which is the classical barrier to capture without light. Any error in HSE06's gap passes into these energies. Stiff modes rule the phonons' mean energy, so the Huang–Rhys factor is a lower bound. This isn't the light of a transition within Ti's own d or f shells, which wasn't calculated. The electron is taken from its band's edge, though by this method it first traps itself in this crystal, by 0.91 eV, which would lower the zero-phonon line by as much. In our tests in GaN, this method's emission peaks were 0.15 to 0.9 eV too low.", "The closed shell at a charge of +1 came out unstable beside a stable open one, from whose structure it wasn't started. So a lower form or spin of it may have been missed, and its energy and levels aren't settled. By this method a hole also traps itself in the perfect crystal, by 0.57 eV, so no more than the rest of its depth binds it to the defect.", "These numbers aren't settled, and are only for information. The charges that came out stable are +2, 0 and −1. With the Fermi level at the valence-band top, the formation energy came out at 1.49 eV at a charge of +1. Counted from the valence-band top, the runs put the level (+2/0) at 0.45 eV.", "O₂ is taken as no richer than at 1000 K and 1 bar, and all else is at 0 K. With the Fermi level less than 2.77 eV below the conduction-band bottom its energy is below zero, so it would form until it had pushed the Fermi level back."]}, "run_times": {"this_property": ["Our DFT code, r²SCAN single point (26 atoms, 45 k-points): 11 s on 4 vCPUs (Intel Xeon).", "Our DFT code, HSE06 single point with band energies (26 atoms, 3×3×3 k-mesh, bands at 4 k-points): 2.0 min on 16 vCPUs (Intel Xeon).", "Our DFT code, r²SCAN single point with band energies (26 atoms, 90 k-points, bands at 4 k-points): 23 s on 4 vCPUs (Intel Xeon).", "Our DFT code, r²SCAN DFPT Γ-point phonons, permittivity and Born charges with their ground state (26 atoms, 45 k-points, further k-points of its own for the field's response): 55 s on 16 vCPUs (AMD EPYC).", "pydefect, finite-size charge corrections, 28 runs: 2 to 4 s each on 4 vCPUs, summing to 64 s.", "Our DFT code, r²SCAN single point, 7 runs (78 atoms, 1 k-point): from 12 s to 66 s (both of those: charged cell) on 4 vCPUs, summing to 3.5 min.", "Our DFT code, r²SCAN single point with band energies (26 atoms, 90 k-points, bands at 13 k-points): 11 s on 4 vCPUs (AMD EPYC).", "Its runs, timed or not, include those on the perfect crystal, and any on an element, but not those behind its hull of competing phases."]}}